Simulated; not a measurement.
{"formula": "Sr3InRhO6", "space_group": "R-3c", "property": "Seebeck coefficient against doping and temperature", "of": {"carriers": "electrons"}, "method": {"name": "Boltzmann equation at a constant relaxation time, on HSE06's bands with spin–orbit coupling, as our own script fitted them to its levels and r²SCAN's", "program": "The DFT code and BoltzTraP2 26.3.1"}, "notes": ["BoltzTraP2 interpolated the bands from 129 k-points that symmetry leaves distinct, and misses further points near the edges by about 1 meV.", "Each mass is that of one parabolic band with as many electrons and the same conductivity or Seebeck coefficient.", "The values without an axis are for grains of all orientations side by side.", "While one sign of carrier conducts, the coefficient depends on how the relaxation time changes with energy, and not on its length. The second set of values has scattering in proportion to the density of states, which in doped crystals missed measurements by more, nearly always falling short, and sometimes had the wrong sign.", "The highest power factor is sought among the dopings of 10¹⁷ to 10²¹ per cm³ that give the coefficient the carriers' own sign, and leave the Fermi level within 0.5 eV of the gap.", "Doping only moves the Fermi level in the static crystal's bands, which is crude at 10²¹ per cm³. Phonon drag and polarons are left out, and whether the crystal can be so doped or so heated isn't calculated.", "The remaining notes are on the crystal's structure and ground state.", "The gap of an oxide of Zn, Cd, In or tetravalent Sn in r²SCAN is often half the real one."], "caution": "Some of these results are doubtful; see the notes after them.", "structure": {"cell": {"a": 9.631, "c": 11.425}, "sites": [["Sr", "18e", 0.3694, 0, 0.25], ["In", "6a", 0, 0, 0.25], ["Rh", "6b", 0, 0, 0], ["O", "36f", 0.0206, 0.1748, 0.385]], "relaxed_in": "r²SCAN", "starting_structure": "a calculated one from the Materials Project"}, "values": {"net_doping_per_cm3": [1e+18, 1e+19, 1e+20, 1e+21], "seebeck_coefficient_microvolt_per_K": {"300 K": [-382, -194, -59, null], "600 K": [-474, -279, -112, null], "900 K": [-529, -333, -154, null]}, "seebeck_coefficient_with_scattering_by_density_of_states_microvolt_per_K": {"300 K": [-331, -150, -34, null], "600 K": [-421, -228, -69, null], "900 K": [-473, -277, -103, null]}, "seebeck_coefficient_by_axis_microvolt_per_K": {"a": {"300 K": [-382, -194, -58, null], "600 K": [-473, -278, -111, null], "900 K": [-529, -333, -154, null]}, "c": {"300 K": [-383, -194, -61, null], "600 K": [-475, -281, -113, null], "900 K": [-530, -334, -153, null]}}, "conductivity_over_relaxation_time_1e18_per_ohm_m_s": {"300 K": [0.065, 0.64, 5.9, null], "600 K": [0.062, 0.61, 5.7, null], "900 K": [0.058, 0.58, 5.5, null]}, "conductivity_over_relaxation_time_by_axis_1e18_per_ohm_m_s": {"a": {"300 K": [0.059, 0.58, 5.3, null], "600 K": [0.056, 0.55, 5.1, null], "900 K": [0.052, 0.52, 4.9, null]}, "c": {"300 K": [0.078, 0.77, 7.1, null], "600 K": [0.074, 0.74, 6.9, null], "900 K": [0.07, 0.7, 6.6, null]}}, "fermi_level_above_the_conduction_band_bottom_eV": {"300 K": [-0.05, 0.02, 0.17, null], "600 K": [-0.15, -0.03, 0.16, null], "900 K": [-0.28, -0.1, 0.13, null]}, "conductivity_mass_in_electron_masses": {"300 K": [0.43, 0.44, 0.48, null], "600 K": [0.46, 0.46, 0.49, null], "900 K": [0.48, 0.49, 0.52, null]}, "seebeck_mass_in_electron_masses": {"300 K": [0.42, 0.42, 0.43, null], "600 K": [0.43, 0.43, 0.44, null], "900 K": [0.44, 0.44, 0.45, null]}, "highest_power_factor_over_relaxation_time_1e10_W_per_m_K2_s": {"300 K": 2.7, "600 K": 7.2, "900 K": 13}, "doping_at_that_power_factor_per_cm3": {"300 K": 3e+19, "600 K": 7e+19, "900 K": 1e+20}, "seebeck_coefficient_at_that_power_factor_microvolt_per_K": {"300 K": -130, "600 K": -135, "900 K": -136}, "gap_of_these_bands_eV": 3.29}, "ground_state": {"method": "r²SCAN", "program": "dft", "energy_above_hull_meV_per_atom": 0, "magnetic_order": "none"}, "notes_on_the_results": {"notes": ["The bands are r²SCAN's, corrected by a fit to HSE06's own levels at 36 k-points. Near the edges the fit misses a point that is left out of it by about 2 meV, on average.", "The bands have a gap of 3.29 eV, against a gap of 2.14 eV in r²SCAN with spin–orbit coupling.", "Within 0.3 eV of their bottom, the conduction bands have minima at Γ (one valley).", "A null Seebeck coefficient at one doping is where the Fermi level would lie over 0.5 eV beyond the gap, which wasn't calculated."], "on_the_method": {"known_error": "In our only tests with gaps over 1 eV in r²SCAN, on three oxides and TiCoSb, whose gaps reach 2.2 eV, it fell short of all 14 measured coefficients, typically by a third."}}, "run_times": {"this_property": ["r²SCAN+SOC single point with band energies, 6 runs (22 atoms, 32 k-points): from 16 s (bands at 7 k-points) to 56 s (bands at 58 k-points) on 16 vCPUs (AMD EPYC), summing to 3.2 min.", "Gaussian-process model of a hybrid's correction to the bands, 3 runs: 1 s each on 4 vCPUs (Intel Xeon), summing to 3 s.", "HSE06+SOC single point with band energies, 5 runs (22 atoms, 3×3×3 k-mesh, bands at 6 k-points, light settings): 2.0 to 2.3 min each on 32 vCPUs (AMD EPYC), summing to 11 min.", "BoltzTraP2, band interpolation and Boltzmann transport (22 atoms, 11 bands, 129 irreducible k-points): 4 s on 4 vCPUs (Intel Xeon).", "BoltzTraP2, band interpolation and search for valleys (22 atoms, 11 bands, 129 irreducible k-points): 2 s on 4 vCPUs (Intel Xeon).", "Together these used 6.7 vCPU-hours."]}}